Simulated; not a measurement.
{"fragment": "CNH", "formula": "CHN", "face": "Ru(10-15)", "about": "Part of a network of reactions for the thermal atomic layer deposition of Ru on itself. The slab was cut from the crystal at rev-vdW-DF2's lattice (a = 2.711, c = 4.276 Å), and is 7.2 Å thick, with its lowest 50% of atoms held. It has narrow (0001) terraces, between steps of both close-packed sorts. In rev-vdW-DF2's tests of this slab with Cl, CO and an adatom, a finer k-mesh than the energies' moved an energy of adsorption by up to 0.01 eV (0.6%), a wider cell (where the site was the same) by 0.01 eV (0.6%), and more held layers by 0.13 eV (7.0%), where the percentages are of those energies' mean size.", "method": "Plane-wave PAW DFT. rev-vdW-DF2 made the structures and vibrations, from starts that learned potentials proposed, and r²SCAN+rVV10, optB88-vdW and RPBE are single points on those structures. optB88-vdW is close kin to rev-vdW-DF2, so their agreement shows little, and RPBE has no dispersion, so it binds large fragments too weakly. A star marks what is adsorbed. Each fragment is alone in its cell on a clean face, where a film that grows is crowded and rough. Energies are electronic, with no zero-point energy unless they say so. The slab is Ru80, with its lowest 40 atoms held, in a cell of 1.35 nm² by 22.5 Å, with a dipole correction. Its k-mesh is 2×2 shifted for structures and 3×3 for energies, which are extrapolated from a Gaussian smearing of 0.2 eV. Each energy had a search for lower electronic states. rev-vdW-DF2's also tested for a magnet, and the other methods have spin only where it found one. Free molecules and solids were relaxed in rev-vdW-DF2 too, in cells and meshes of their own, and each method has one cutoff for them and the slab. Atoms count as bonded within 1.22 times the sum of their covalent radii plus 0.1 Å, and hollows of different stacking aren't told apart. Wavenumbers are with the slab held still, so by the reduced mass the stretch of a bond to one of its atoms is too low, by up to about half where that atom is much the lighter.", "search": "The learned potential PET-MAD relaxed 40 starts, which were made by docking it at random sites. It then tried 16 changes to the lowest. Another learned potential relaxed 96 more starts. DFT relaxed 2 of the proposed structures.", "known_errors": ["Against 9 binding energies of H, O and small molecules on Ru, Rh and Ir, derived from measurements, the mean absolute error was 0.33 eV (29% of the mean size) in rev-vdW-DF2, 0.49 (43%) in r²SCAN+rVV10, 0.33 (29%) in optB88-vdW and 0.29 (25%) in RPBE. In rev-vdW-DF2, all of them were too strong. RPBE's error is mostly that of NH₃ and two alkanes, which it binds too weakly or not at all. In rev-vdW-DF2, 7 differences between them of over 0.2 eV (0.61 on average) were 25% off, and 100% had the right sign. So rev-vdW-DF2 missed our pass mark (0.2 eV and 25%, with differences under 50% off and 85% right in sign). Trends between faces are barely tested. No measured case had a halogen, a precursor or a large ligand, or was on Mo or a compound.", "A random 75 early fragments were searched again, about three times as hard and from another seed. In rev-vdW-DF2 that found a state over 0.1 eV lower (3% of a mean formation energy) in 6 of them, by at most 0.8 eV. The larger ones among them had had about 50 to 65 starts on PET-MAD, where later ones have 112."], "formation_energy_eV": {"reaction": "CH4(g) + NH3(g) → CNH* + 3 H2(g)", "rev-vdW-DF2": 0.3, "r²SCAN+rVV10": 0.43, "optB88-vdW": 0.39, "RPBE": 1.17, "range": "0.87 eV, 152% of their mean size (0.13 eV without RPBE)", "signs": "agree"}, "in_rev-vdW-DF2": {"bonded": "C to 3 Ru; N to 2 Ru", "bonds_to_the_slab_Å": {"C1–Ru(s)": [2.04, 2.04, 2.04], "N2–Ru(s)": [2.16, 2.16]}, "own_bonds_Å": {"C1–N2": 1.39, "N2–H3": 1.03}, "bader_charge_e": -0.75, "bader_charges_e": {"C1": -0.07, "N2": -1.07, "H3": 0.39}, "work_function_eV": {"clean": 4.87, "with_it": 4.65}, "d_band_centre_of_the_bonded_atoms_when_clean_eV": -1.45, "largest_move_of_a_slab_atom_Å": 0.15, "wavenumbers_cm-1": "283 367 401 406 505 622 1075 1118 3330", "poses_and_their_eV_above_it_on_the_structures_mesh": [["C to 3 Ru; N to 2 Ru", 0.0], ["C to 3 Ru; N to 2 Ru", 0.45]], "structure_Å": "C1 0.00 0.00 -0.05; N2 1.06 0.11 0.84; H3 0.83 0.09 1.84; Ru(s) 0.10 1.43 -1.51; Ru(s) 0.41 -1.38 -1.51; Ru(s) -1.96 -0.21 -0.61; Ru(s) 2.35 1.58 -0.09; Ru(s) 2.63 -1.04 -0.09"}, "run_times": ["a search for a fragment's poses with the learned potential PET-MAD (83 atoms): 266 s on 16 vCPUs (Intel Xeon).", "relaxations with a learned potential, and not DFT (83 atoms): 14 s on one shared H100.", "rev-vdW-DF2 relaxation of a slab, 3 runs (80 to 83 atoms): 45 to 134 s each on 16 vCPUs (AMD EPYC, Intel Xeon).", "rev-vdW-DF2 single point on a slab, with a search for lower electronic states, 3 runs (80 to 83 atoms): 29 to 858 s each on 16 vCPUs (AMD EPYC).", "r²SCAN+rVV10 single point on a slab, with a search for lower electronic states, 2 runs (80 to 83 atoms): 156 to 184 s each on 16 vCPUs (AMD EPYC).", "optB88-vdW single point on a slab, with a search for lower electronic states, 2 runs (80 to 83 atoms): 54 to 61 s each on 16 vCPUs (AMD EPYC).", "RPBE single point on a slab, with a search for lower electronic states, 2 runs (80 to 83 atoms): 37 to 176 s each on 16 vCPUs (AMD EPYC, Intel Xeon).", "rev-vdW-DF2 force constants of an adsorbate by finite differences in the DFT code (83 atoms): 496 s on 16 vCPUs (AMD EPYC)."]}